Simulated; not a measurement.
{"formula": "CsCo2P6O18", "space_group": "C2/m", "property": "band gap", "method": {"name": "HSE06, without phonons or spin–orbit coupling", "program": "dft", "known_error": "In our tests HSE06 left no gap in two magnets that are measured to have one of about 1 eV or more."}, "notes": ["The calculation keeps the crystal's symmetry, so it could miss a gap that needs orbitals or charges to order, or atoms to pair.", "The remaining notes are on the crystal's structure and ground state.", "r²SCAN+U can choose the wrong magnetic order, or give one to a crystal that really has none."], "caution": "The crystal's structure or ground state is in some doubt; see the notes after the results.", "values": {"band_gap_eV": 0.0, "sizes_of_the_largest_moments_within_atomic_spheres_μB": {"Co": 2.95}}, "structure": {"cell": {"a": 12.808, "b": 12.694, "c": 5.1, "beta": 110.95}, "sites": [["Cs", "2a", 0, 0, 0], ["Co", "4f", 0.25, 0.25, 0.5], ["P", "4h", 0, 0.2524, 0.5], ["P", "8j", 0.1664, 0.3815, 0.9323], ["O", "4i", 0.3644, 0, 0.1614], ["O", "8j", 0.0486, 0.3294, 0.7613], ["O", "8j", 0.0925, 0.1915, 0.458], ["O", "8j", 0.1869, 0.3704, 0.2372], ["O", "8j", 0.2449, 0.1552, 0.1736]], "relaxed_in": "r²SCAN+U (U = 2.3 eV on Co)", "starting_structure": "a guess, made by putting other elements into another crystal's structure, and relaxing or resizing it with learned potentials"}, "ground_state": {"method": "r²SCAN+U", "program": "dft", "energy_above_hull_meV_per_atom": 0, "band_gap_eV": 0.0, "magnetic_order": "antiferromagnetic", "kind_of_order_is_decided_in_this_method": false}, "notes_on_the_results": {"notes": ["The remaining notes are on the crystal's structure and ground state.", "The ground state's Fermi level lies about 0.2 eV above a gap of about 1.0 eV, with 1 electron between them for every 27 atoms, and about 0.1 eV below a gap of about 2.2 eV, with 1 hole between them for every 27 atoms. A functional without exact exchange, or a high symmetry, can spread out a carrier that the real crystal traps.", "The crystal comes out as a metal with its U, which suits insulators: a U favours moments, and an order of charges or orbitals that would open a gap can be missed."]}, "run_times": {"this_property": ["HSE06 single point with band energies (27 atoms, 36 k-points, bands at 8 k-points, spin-polarised): 4.7 min on 16 vCPUs (Intel Xeon).", "HSE06 single point with band energies (27 atoms, 36 k-points, bands at 10 k-points, spin-polarised): 2.8 min on 32 vCPUs (Intel Xeon).", "PBEsol+U single point, 2 runs (27 atoms, 12 k-points, spin-polarised): 26 to 35 s each on 4 vCPUs (Intel Xeon).", "PBEsol+U search for the lowest filling of the orbitals (27 atoms, 12 k-points, spin-polarised, light settings): 5.3 min on 4 vCPUs (Intel Xeon).", "Together these used 3.1 vCPU-hours."]}}